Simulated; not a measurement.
{"formula": "La6RuIr", "space_group": "R-3", "property": "orbital make-up of the electronic states", "method": {"name": "r²SCAN, with Löwdin's projections of the states", "program": "our DFT code", "known_error": "In our tests on 61 crystals, our DFT code and VASP agreed within 0.05 eV on a centre and 1 point on a share nine times in ten, but another choice of orbitals often changes a share by 10 to 60% of itself, and typically moves a centre by 0.1 eV, or by 0.3 for an early metal's d and 0.7 for a metal's p."}, "notes": ["Our DFT code projects the states on free atoms' orbitals, made orthogonal by Löwdin's method, and our own script averages over energy, so counts and shares are approximate.", "A shell's centre is the mean energy of the middle 80% of its filled states, over all its element's atoms, and its marks are the means around their 10% and 90% points. Its count includes its share of the bonds, so a formally empty shell has one too.", "Energies are from the Fermi level, and states are counted down to −12 eV, or −17 for La 5d. A shell may have gaps between its marks, so its centre is a mean and needn't be a level. Weight in a distant band can pull a mark far out, and the centre too.", "Densities of states are of both spins, and are converged to about 5%, except beside narrow peaks and in dips. Those at the Fermi level are averaged over about 0.1 eV, so beside a steep edge they take in its tail.", "The rest of the states lies in shells that aren't named, such as most elements' outer s, or in no orbital, as between the atoms. Most metals' empty p shells aren't projected on, so their neighbours' counts and shares take in part of that weight.", "The d shell of La is wide enough to take in part of the neighbours' states, so its weight in the filled states and at the Fermi level can be too high.", "The f shell of La is empty in the free atom, so its count is mixed in from other states, and its weight in the filled states and at the Fermi level depends much on the projection.", "These states are calculated without spin–orbit coupling, which would split Ir 5d."], "values": {"filled_shells": {"La 5d": {"electrons_per_atom": 2.1, "centre_eV": -1.57, "lower_mark_eV": -3.3, "upper_mark_eV": -0.2}, "La 4f": {"electrons_per_atom": 0.1, "centre_eV": -1.82, "lower_mark_eV": -3.2, "upper_mark_eV": -0.2}, "Ru 4d": {"electrons_per_atom": 7.4, "centre_eV": -2.24, "lower_mark_eV": -2.8, "upper_mark_eV": -1.5}, "Ir 5d": {"electrons_per_atom": 7.9, "centre_eV": -3.09, "lower_mark_eV": -3.3, "upper_mark_eV": -2.1}}, "states_at_the_fermi_level_per_eV_per_atom": 0.9, "mean_states_per_eV_per_atom_in_ranges_from_the_fermi_level": {"−1.5 to 0 eV": 0.88, "−0.3 to 0 eV": 0.9, "0 to 0.3 eV": 0.98, "0 to 1.5 eV": 1.66}, "shares_at_the_fermi_level_percent": {"La 5d": 75, "La 4f": 7, "Ru 4d": 3, "Ir 5d": 2, "the rest": 13}, "states_at_the_fermi_level_per_eV_per_atom_of_its_element": {"La 5d": 0.9, "La 4f": 0.081, "Ru 4d": 0.22, "Ir 5d": 0.13}}, "structure": {"cell": {"a": 6.96, "c": 20.196}, "sites": [["La", "18f", -0.0021, 0.329, 0.9176], ["Ru", "3a", 0, 0, 0], ["Ir", "3b", 0, 0, 0.5]], "relaxed_in": "r²SCAN", "starting_structure": "a calculated one from the Alexandria database"}, "ground_state": {"method": "r²SCAN", "program": "our DFT code", "energy_above_hull_meV_per_atom": 58, "magnetic_order": "none"}, "notes_on_the_results": {"notes": ["Within 1.5 eV of the Fermi level the density of states, per eV and atom and averaged over about 0.1 eV, is highest (2.44) at +0.90 eV. Within 1.5 eV of the Fermi level it is lowest (0.73) at −0.80 eV."]}, "run_times": {"this_property": ["Our DFT code, r²SCAN single point with density of states (8 atoms, 6×6×6 k-mesh, 12×12×12 k-mesh for the density of states): 34 s on 16 vCPUs (AMD EPYC)."]}}